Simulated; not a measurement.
{"formula": "TbCuSb2", "space_group": "P4/nmm", "property": "optical response and colour of a metal", "method": {"name": "r²SCAN", "program": "our DFT code", "known_error": "In our tests on 21 metals, its reflectance near 633 nm missed the measured one by 4 percentage points in the median, but by 19 to 28 in copper, TiN and AuAl₂, and in an earlier test by 38 in VN."}, "notes": ["The spectrum is that of independent particles, without local fields or spin–orbit coupling. The free electrons' damping isn't calculated, but taken as 0.1 eV. The transitions between bands are smeared by 0.1 eV, and their lifetimes, which would smooth peaks and dips, are left out.", "A reflectance is a flat surface's at normal incidence, and the colour is that of its mirror reflection in daylight. They and ε are means over polarisations. The film is free-standing and has that mean ε, and the sunlight is AM1.5G. The sphere is far smaller than the wavelength, and a value for a range is a mean over photon energy. The dip is the lowest clear local minimum from 390 to 750 nm, and its place is only rough.", "r²SCAN puts the filled d bands of Cu too high, so any transitions from them begin too low, in a true metal by some tenths of an eV. The 4f electrons of Tb are held in the core, so every transition from or to them is missing.", "The lowest plasmon is taken as the first energy at which ε₁ rises through zero with an ε₂ under 2, or under 5 if that zero is sharp. The strongest peak of energy loss can lie far higher. Over 8 eV ε₁ often grazes zero, so the plasmon can be many eV wide, and another zero could have counted. Its energy hasn't been tested against measurement.", "The remaining notes are on the crystal's structure and ground state.", "Tb is calculated as trivalent, with its 4f electrons held in the core, so their moment and levels are left out. Its PAW file is pslibrary's, regenerated with an added f projector that was set by agreement with VASP.", "The ground state's values with spin–orbit coupling are our DFT code's without it, plus the changes that VASP finds in r²SCAN, since our DFT code can't add it with our PAW files that hold 4f electrons in the core."], "values": {"unscreened_plasma_energy_of_free_electrons_eV": 5.01, "least_unscreened_plasma_energy_over_polarisations_eV": 2.18, "polarisation_of_plasmon_and_onset": "across c", "lowest_plasmon_eV": 15.29, "interband_onset_eV": null, "reflectance_percent": {"450 nm": 47, "550 nm": 49, "633 nm": 49, "650 nm": 49}, "permittivity_at_633_nm": {"ε1": 5.0, "ε2": 17}, "dip_in_reflectance": {"wavelength_nm": 470, "reflectance_percent": 46}, "interband_ε2": {"0.5 eV": 21, "0.75 eV": 19, "1 eV": 18, "1.25 eV": 15, "1.5 eV": 16, "2 eV": 16, "3 eV": 19, "5 eV": 8.8}, "colour_CIELAB": {"L*": 75, "a*": 1, "b*": 1, "C*": 2}, "sunlight_absorbed_by_an_opaque_piece_percent": 45, "daylight_through_a_10_nm_film_percent": 26, "width_of_hyperbolic_range_eV": 0.0, "absorption_of_a_small_sphere_in_water_um2_per_um3": {"400 to 700 nm": 13, "700 to 1350 nm": 6.0}, "mean_interband_ε2_from_800_to_2500_nm": 17}, "structure": {"origin_choice": 2, "cell": {"a": 4.26, "c": 10.07}, "sites": [["Tb", "2c", 0.25, 0.25, 0.2516], ["Cu", "2a", 0.75, 0.25, 0], ["Sb", "2b", 0.75, 0.25, 0.5], ["Sb", "2c", 0.25, 0.25, 0.8427]], "relaxed_in": "r²SCAN", "starting_structure": "a calculated one from the Materials Project"}, "ground_state": {"method": "r²SCAN", "program": "our DFT code", "energy_above_hull_meV_per_atom": 0, "magnetic_order_without_4f_moments": "none"}, "notes_on_the_results": {"notes": ["The free electrons' plasma energy is 5.01 eV (5.9 across c and 2.2 along c). The plasmon is given for light polarised across c, where the crystal conducts best. That polarisation's ε₁ first rises through zero at 2.10 eV, but with an ε₂ of 16 that is too damped to count as a plasmon. The lowest zero that is sharp, or has little loss, is the plasmon at 15.29 eV.", "Up to 8 eV, the mean ε₂ of the transitions between bands has a local peak of 19 at 3.0 eV. For light polarised across c, the ε₂ of the transitions between bands is already over 1 at 0.3 eV, the lowest energy that is looked at, so no onset is given. A clear window, in which it stays under 1 just above the plasmon, is looked for only where the plasmon lies under 5 eV.", "At 633 nm, depending on the polarisation, it reflects 51% across c and 47% along c, a contrast of 4 points.", "The absorption of a small sphere of it in water has no strong, clear peak between 0.5 and 5 eV, but rises to 60 μm² per μm³ by 5 eV. The sphere's plasmon needs ε₁ near −3.5 and a small ε₂.", "From 0.42 eV to 2.09 eV, ε₁ is negative for one polarisation and positive for another, and that is the widest of several such stretches. But to count as hyperbolic it has to be larger in size than ε₂ in both, and no such range is 0.05 eV wide. Within that stretch it comes nearest at 0.88 eV, where ε is −32 + 28i across c and 15 + 15i along c."]}, "run_times": {"this_property": ["Our DFT code, r²SCAN single point with independent-particle optics (8 atoms, 294 k-points, 62 empty bands): 13 min on 4 vCPUs (AMD EPYC)."]}}